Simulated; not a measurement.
{"subject": "A step of wet etching: the In–O bond of In(OH)F(H₂O)–OIn(OH)₂(H₂O), attacked in water by water, with 3 further water molecules", "context": "The cluster is a free molecule that stands for one site of In₂O₃, with no lattice to hold it. A metal starts with at most four neighbours here, fewer than it has in many solids, and so may react far more easily than its film. Its levels include its uptake of water, which is taken to be fast, so they aren't like for like with a nonmetal's. It can take up only the case's own few waters, which it shares with any second metal, so it may still have too few. The etchant is met in rinses and every aqueous bath. Clusters and etchants are crossed systematically, so this needn't be a workable etch, and one step's rate isn't a film's etch rate.", "cluster_smiles": "[OH][In]([OH])(<-[OH2])[O:2][In:1]([OH])(<-[OH2])[F]", "etchant_smiles": "[OH2:3]", "numbered_atoms": "1 is the centre, 2 leaves it, and 3 or an atom like it attacks. Protons on N, O, S and halogens are free to move, so the names are of the starting forms.", "total_charge": 0, "method": {"search": "A learned potential (OrbMol-v2), with a correction for the solvent that we fitted to DFT, searched at random for the complexes, intermediates and saddles, with protons passing directly or by way of the other molecules. It kept only paths on which the named etchant breaks the named bond, though a water may bind the centre too, and which leave the cluster's other bonds whole. So an attack by another of the molecules, on another bond or on a capping group may be faster. It also left out structures with a further bridge to a metal, which can be much lower. Most of that search ran on a quicker network that we taught to copy the potential, which then refined the lowest. A second search tried more of the waters on each metal, and other ways of sharing them and their protons, at the minima and saddles of the likelier paths, and a third did so again at those that then seemed to decide the barrier. DFT converged those that seemed clearly lower, and ωB97M-V chose among them. B3LYP-D4 binds each of a metal's ligands about 10 kJ/mol more weakly than ωB97M-V. That, and its liking for H₃O⁺, were then allowed for in choosing those forms, the paths and the side wells. All structures are closed shells, so no path by way of radicals, or of the solid's own electrons and holes, was searched.", "structures_and_vibrations": "B3LYP-D4 in PySCF, in a C-PCM continuum of water with SMD's radii (but at least 2 Å for metals), then converged the lowest candidates, followed each saddle downhill to both its ends by relaxations in short steps, and gave the vibrations, by differences of its forces. Its basis is def2-SVP on H to F, and def2-TZVP on heavier atoms without the main groups' f functions, with diffuse functions on N, chalcogens and halogens. Every structure, vibration and energy here is from DFT or beyond. ", "energies": "Final energies are single points by PySCF, in the def2-TZVPD basis with density fitting, in SMD's continuum of water at 25 °C, with SMD18's radii for Br and I and at least 2 Å for each metal. Elements past Kr have def2's scalar-relativistic core potentials, and there is no other relativity, no spin–orbit coupling and no counterpoise correction. The second continuum is C-PCM, with 1.2 times the van der Waals radii (1.32 Å for H, and at least 2.4 Å for metals) and no surface tensions. The values in a vacuum are on the same structures. There most ions with two or more negative charges don't bind their last electrons, which only the basis holds in. CCSD(T) is a composite estimate of its basis limit in a vacuum, with ωB97M-V's solvation energy added: Hartree–Fock in quadruple zeta, MP2's correlation extrapolated from triple and quadruple zeta (both by PySCF), and Psi4's DLPNO-CCSD(T) less its local MP2 in triple zeta, with its normal cut-offs, but for a tight one on pairs and looser ones on triples. The bases are jun-cc-pV(n+d)Z for H, B to F and Al to Cl, cc-pwCVnZ for the d block, and aug-cc-pwCVnZ less its highest diffuse shell for the heavier p block, with core potentials from Cu on. The d block's outer cores and the heavier p block's d shells are correlated, and other cores are frozen. On 14 small reactions of ours, the local approximation was 0.014 eV (0.6% of their mean size) from canonical CCSD(T) on average, and at most 0.04 eV (3%), and bound every complex a little too weakly.", "charges_and_bond_orders": "Charges, Wiberg's bond orders (both in intrinsic atomic orbitals) and frontier levels are ωB97M-V's in SMD. Atoms are numbered by their lines in that point's own structure, and angles are in degrees.", "free_energies": "A free energy adds to each method's energy the zero-point and thermal terms of a rigid rotor and harmonic oscillator, with Grimme's free-rotor entropy for soft modes, at 1 mol/L. Each state is the lowest arrangement that was found for it, with no symmetry number or entropy of conformers, so values are for one bond. Changes of conformer and of hydrogen bonds, the moves of protons away from an intermediate's centre or within the reactants' and products' complexes, and a metal's uptake of water are all taken to be fast.", "barriers_and_rates": "The barrier is the largest rise in free energy along the path, from the separate reactants, their complex, or any intermediate that is reached before that rise's top. B3LYP-D4, with estimated thermal terms, judges which minima off the path are so reached. But where such a minimum seemed deep enough to raise the barrier, and its way in lay within about 30 kJ/mol of that top, ωB97M-V at 25 °C settles it for all methods. Every method's barrier is along the path that is lowest by ωB97M-V, which needn't be its own lowest. Rates are Eyring's, with no tunnelling or recrossing. The continuum is that of pure water at 25 °C at every temperature, which is a rough stand-in for a hot or concentrated bath, and its own entropy is counted in the energy. Bringing molecules together costs a gas's entropy here, so a barrier from the separate reactants probably grows too fast with temperature, by roughly 15 kJ/mol in 100 K, and these rates give no reliable activation energy."}, "known_errors": "These calculations missed their check against measurements, in every method. On 31 measured rates of molecules in water, ωB97M-V's barriers are 13 kJ/mol (17%) off on average, which is over a hundredfold in rate. It orders 49 of 53 clearly different pairs of molecules' rates rightly, but its differences are about as far off as the measured ones are large. Against 19 etch rates of Si, Ge and their compounds, each taken as one site's barrier, it's 27 kJ/mol (30%) off, and orders only 16 of 21 clear pairs rightly, so it doesn't predict selectivities. Its 22 activation energies are 30 kJ/mol (51%) too low on average. No molecule tested an oxidation, fluoride's attack on Si, or any bond of Si or Ge but Si–O, and nothing tested HfO₂, ZrO₂, a low-k film or any III–V compound but AlN. For metals, ωB97M-V's barriers are 15 kJ/mol (29%) too low on average for eight exchanges on dissolved Al and Ga. Against nine etch rates of metals' oxides they are 44 (54%) too low, and order only 8 of 14 clear pairs rightly. In our own tests, three new searches in place of the one, with an earlier and less thorough way of following them up, moved 102 barriers by 4 kJ/mol (6%) on average, 13 of them by over 10, and by at most 26. Converging and vibrating the structures again in a triple-zeta basis on every atom moved 21 smaller cases' barriers by 1.2 kJ/mol (1.4%) on average, and by at most 4. The forces leave out the grid's response. Adding it, on a finer grid, moved 34 structures' free energies by 0.3 kJ/mol on average (0.4% of a typical barrier), and by at most 3.", "separate_reactants": {"about": "The zero of every level is the cluster alone at 1 mol/L, and the etchant together with its waters at 13.8 mol/L, which is pure water's 55.3 shared among such clusters, each in the continuum. The cluster's form has OH(In) and OH(In)(In) in place of the named form's O(In)(In) and OH₂(In), since none was found that is clearly lower by ωB97M-V. Its metal has taken up no more water there, so the other levels include any that it then binds.", "cluster": {"centre": "In6", "centre's_charge": 1.7, "centre's_neighbours": [{"atoms": "In6–O5", "group": "OH(In), which leaves", "length_ang": 2.131, "bond_order": 0.41, "charge": -0.91, "hydrogen_bonds_accepted": 0}, {"atoms": "In6–O7", "group": "OH", "length_ang": 2.029, "bond_order": 0.66, "charge": -0.97, "hydrogen_bonds_accepted": 0, "angle_from_the_leaving_atom": 116}, {"atoms": "In6–O8", "group": "OH", "length_ang": 2.073, "bond_order": 0.52, "charge": -0.91, "hydrogen_bonds_accepted": 1, "angle_from_the_leaving_atom": 98}, {"atoms": "In6–F9", "group": "F", "length_ang": 2.057, "bond_order": 0.43, "charge": -0.69, "hydrogen_bonds_accepted": 1, "angle_from_the_leaving_atom": 95}], "highest_filled_eV": -10.816, "lowest_empty_eV": -0.201, "imaginary_modes_counted_as_real_per_cm": ["39i"]}, "etchant_with_its_waters": {"molecules": "4 H₂O", "highest_filled_eV": -11.552}}, "mechanism": "hydrolysis, in which the metal's uptake of water isn't counted as a step of its own", "lowest_path_found": [{"point": "the reactants' complex", "molecules": "In₂H₁₃O₉F + H₂O", "free_energy_at_25_C_kJ_per_mol": {"ωB97M-V": -61.5, "PBE0-D3(BJ)": -49.0, "r²SCAN-D4": -73.5, "LC-ωPBE-D3(BJ)": -56.0, "ωB97M-V in C-PCM": -90.1}, "energy_without_thermal_terms_by_ωB97M-V_kJ_per_mol": -118.4, "centre": "In6", "centre's_charge": 1.59, "centre's_neighbours": [{"atoms": "In6–O5", "group": "OH(In), which leaves", "length_ang": 2.207, "bond_order": 0.34, "charge": -0.91, "hydrogen_bonds_accepted": 0}, {"atoms": "In6–O7", "group": "OH", "length_ang": 2.107, "bond_order": 0.48, "charge": -0.94, "hydrogen_bonds_accepted": 1, "angle_from_the_leaving_atom": 93}, {"atoms": "In6–O8", "group": "OH", "length_ang": 2.12, "bond_order": 0.45, "charge": -0.92, "hydrogen_bonds_accepted": 1, "angle_from_the_leaving_atom": 90}, {"atoms": "In6–F9", "group": "F", "length_ang": 2.094, "bond_order": 0.42, "charge": -0.74, "hydrogen_bonds_accepted": 0, "angle_from_the_leaving_atom": 94}, {"atoms": "In6–O11", "group": "OH₂", "length_ang": 2.353, "bond_order": 0.23, "charge": -0.72, "hydrogen_bonds_accepted": 0, "angle_from_the_leaving_atom": 177}, {"atoms": "In6–O13", "group": "OH₂", "length_ang": 2.294, "bond_order": 0.26, "charge": -0.76, "hydrogen_bonds_accepted": 0, "angle_from_the_leaving_atom": 96}]}, {"point": "saddle 1", "what": "Between the two ends of its descents, In6–O5 breaks.", "unstable_mode_per_cm": "85i", "that_mode_mostly_changes": ["O5–In6"], "free_energy_at_25_C_kJ_per_mol": {"ωB97M-V": -23.7, "PBE0-D3(BJ)": -19.6, "r²SCAN-D4": -40.4, "LC-ωPBE-D3(BJ)": -22.1, "ωB97M-V in C-PCM": -51.1}, "energy_without_thermal_terms_by_ωB97M-V_kJ_per_mol": -83.5, "centre": "In6", "centre's_charge": 1.62, "centre's_neighbours": [{"atoms": "In6–O5", "group": "OH(In), which leaves", "length_ang": 3.013, "bond_order": 0.07, "charge": -0.91, "hydrogen_bonds_accepted": 1}, {"atoms": "In6–O7", "group": "OH₂", "length_ang": 2.241, "bond_order": 0.3, "charge": -0.76, "hydrogen_bonds_accepted": 0, "angle_from_the_leaving_atom": 99}, {"atoms": "In6–O8", "group": "OH₂", "length_ang": 2.283, "bond_order": 0.27, "charge": -0.75, "hydrogen_bonds_accepted": 0, "angle_from_the_leaving_atom": 56}, {"atoms": "In6–F9", "group": "F", "length_ang": 2.059, "bond_order": 0.46, "charge": -0.72, "hydrogen_bonds_accepted": 0, "angle_from_the_leaving_atom": 159}, {"atoms": "In6–O11", "group": "OH", "length_ang": 2.089, "bond_order": 0.49, "charge": -0.91, "hydrogen_bonds_accepted": 1, "angle_from_the_leaving_atom": 83}, {"atoms": "In6–O13", "group": "OH", "length_ang": 2.075, "bond_order": 0.53, "charge": -0.93, "hydrogen_bonds_accepted": 1, "angle_from_the_leaving_atom": 76}]}, {"point": "the products' complex", "molecules": "InH₈O₅F + InH₇O₅", "free_energy_at_25_C_kJ_per_mol": {"ωB97M-V": -32.9, "PBE0-D3(BJ)": -20.2, "r²SCAN-D4": -43.7, "LC-ωPBE-D3(BJ)": -28.8, "ωB97M-V in C-PCM": -60.6}, "energy_without_thermal_terms_by_ωB97M-V_kJ_per_mol": -78.5, "centre": "In6", "centre's_charge": 1.59, "centre's_neighbours": [{"atoms": "In6–O5", "group": "OH(In), which leaves", "length_ang": 4.086, "bond_order": 0, "charge": -0.93, "hydrogen_bonds_accepted": 1}, {"atoms": "In6–O3", "group": "OH₂", "length_ang": 2.26, "bond_order": 0.28, "charge": -0.76, "hydrogen_bonds_accepted": 0}, {"atoms": "In6–O8", "group": "OH", "length_ang": 2.086, "bond_order": 0.54, "charge": -1.02, "hydrogen_bonds_accepted": 0}, {"atoms": "In6–F9", "group": "F", "length_ang": 2.097, "bond_order": 0.41, "charge": -0.74, "hydrogen_bonds_accepted": 0}, {"atoms": "In6–O11", "group": "OH₂", "length_ang": 2.271, "bond_order": 0.27, "charge": -0.76, "hydrogen_bonds_accepted": 0}, {"atoms": "In6–O12", "group": "OH₂", "length_ang": 2.358, "bond_order": 0.22, "charge": -0.72, "hydrogen_bonds_accepted": 0}, {"atoms": "In6–O13", "group": "OH", "length_ang": 2.108, "bond_order": 0.46, "charge": -0.91, "hydrogen_bonds_accepted": 1}]}], "barrier": {"at_25_C_kJ_per_mol": {"ωB97M-V": 37.8, "PBE0-D3(BJ)": 29.4, "r²SCAN-D4": 33.1, "LC-ωPBE-D3(BJ)": 33.9, "ωB97M-V in C-PCM": 39.1}, "range_over_the_methods_kJ_per_mol": 9.7, "that_range_as_percent_of_ωB97M-V's_barrier": 26, "by_ωB97M-V_it_runs": "from the reactants' complex to saddle 1", "its_parts_by_ωB97M-V_kJ_per_mol": {"energy_in_a_vacuum": 34.8, "the_continuum": 0.0, "zero_point_energy": -0.3, "thermal_enthalpy": -3.7, "minus_T_times_entropy": 7.0}, "the_same_rise_by_the_structures'_B3LYP-D4_kJ_per_mol": 32.2}, "rates": [{"celsius": 25, "barrier_by_ωB97M-V_kJ_per_mol": 37.8, "log10_of_the_rate_per_second_in_pure_water": {"ωB97M-V": 6.2, "PBE0-D3(BJ)": 7.7, "r²SCAN-D4": 7.0, "LC-ωPBE-D3(BJ)": 6.8, "ωB97M-V in C-PCM": 5.9}}, {"celsius": 80, "barrier_by_ωB97M-V_kJ_per_mol": 39.0, "log10_of_the_rate_per_second_in_pure_water": {"ωB97M-V": 7.1, "PBE0-D3(BJ)": 8.3, "r²SCAN-D4": 7.8, "LC-ωPBE-D3(BJ)": 7.7, "ωB97M-V in C-PCM": 6.9}}, {"celsius": 160, "barrier_by_ωB97M-V_kJ_per_mol": 40.9, "log10_of_the_rate_per_second_in_pure_water": {"ωB97M-V": 8.0, "PBE0-D3(BJ)": 9.0, "r²SCAN-D4": 8.6, "LC-ωPBE-D3(BJ)": 8.5, "ωB97M-V in C-PCM": 7.9}}], "net_reaction": {"about": "That bond's reaction with the neutral reagent, between separate molecules in the continuum with no explicit water, each at 1 mol/L but for water, which is pure. The form of [OH][In]([OH])(<-[OH2])[O][In]([OH])(<-[OH2])[F] that is used has OH(In) and OH(In)(In) in place of the named form's O(In)(In) and OH₂(In), since none was found that is clearly lower by ωB97M-V. Against eight measured equilibria, ωB97M-V's net reactions are 28 kJ/mol (109%) too favourable for the four in which HF replaces a borate's OH, and 6 (47%) off on average for the rest.", "smiles": "O + [OH][In]([OH])(<-[OH2])[O][In]([OH])(<-[OH2])[F] >> [OH][In]([OH])(<-[OH2])[F] + [OH][In]([OH])([OH])<-[OH2]", "free_energy_at_25_C_kJ_per_mol": {"ωB97M-V": 34.6, "PBE0-D3(BJ)": 38.3, "r²SCAN-D4": 40.4, "LC-ωPBE-D3(BJ)": 35.9, "CCSD(T)": 33.3, "ωB97M-V in C-PCM": 38.4}, "energy_without_thermal_terms_by_ωB97M-V_kJ_per_mol": 71.9}, "starts_in_the_search": 12171, "series": ["M(OH)F(H₂O)–OM(OH)₂(H₂O), in which what changes is the element M", "In(OH)F(H₂O)–OIn(OH)₂(H₂O) with each etchant"], "structures_ang": {"the separate cluster": ["O 1.362 -1.189 -1.980", "In 1.583 -0.942 0.025", "O 3.038 -1.439 1.338", "O -0.219 -1.883 0.859", "O 0.842 1.060 0.247", "In -1.129 1.409 -0.484", "O -1.725 3.348 -0.509", "O -2.070 -0.163 0.486", "F -0.717 0.744 -2.386", "H 0.657 -0.564 -2.248", "H 3.899 -1.431 0.889", "H -0.157 -2.095 1.805", "H -1.025 -1.245 0.742", "H -2.484 3.456 0.086", "H -2.840 -0.479 -0.012", "H 0.984 1.413 1.141"], "the reactants' complex": ["O -0.586 -2.197 1.032", "In -1.912 -0.594 0.891", "O -1.039 0.259 2.778", "O -3.829 -0.492 1.607", "O -0.955 1.061 -0.022", "In 1.249 1.187 -0.009", "O 1.403 0.774 -2.069", "O 1.238 1.155 2.112", "F 1.292 3.274 -0.182", "O -2.494 -1.306 -1.206", "O 3.600 1.220 0.088", "O -0.479 -0.891 -2.848", "O 1.599 -1.066 0.231", "H -0.846 -2.903 0.420", "H -0.930 -0.400 3.481", "H -4.435 -0.898 0.969", "H 1.340 2.057 2.452", "H 1.358 1.597 -2.577", "H -0.088 0.632 2.566", "H 0.761 -1.566 0.529", "H -1.729 -1.145 -1.844", "H -3.258 -0.835 -1.576", "H 4.000 1.791 -0.590", "H 3.930 1.561 0.936", "H -0.017 -1.715 -3.065", "H 0.242 -0.249 -2.546", "H 1.852 -1.460 -0.619", "H -1.267 1.149 -0.937"], "saddle 1": ["O 2.330 -0.902 -3.034", "In 0.974 -0.383 -1.576", "O 1.280 1.883 -1.805", "O 0.441 -2.534 -1.186", "O 1.549 -0.249 0.430", "In -1.135 -0.555 1.765", "O -2.428 0.191 0.094", "O 0.845 -1.220 2.687", "F -2.499 -0.911 3.265", "O -0.202 2.998 0.059", "O -1.131 -2.413 0.811", "O -1.047 -0.070 -2.020", "O -0.632 1.424 2.132", "H 2.719 -0.102 -3.418", "H 2.198 2.164 -1.663", "H -2.024 -2.600 0.482", "H 0.911 -2.186 2.763", "H -1.891 0.118 -0.792", "H 1.347 -0.959 1.845", "H -1.083 3.197 -0.294", "H 0.732 2.342 -1.092", "H -0.364 2.384 0.842", "H -0.191 -2.537 -0.367", "H 1.208 -3.077 -0.944", "H -2.650 1.131 0.198", "H -1.143 0.720 -2.572", "H 0.105 1.475 2.759", "H 1.779 0.671 0.630"], "the products' complex": ["O 2.577 -0.137 -3.139", "In 0.819 0.997 -2.059", "O 1.418 -0.678 1.224", "O 0.879 2.253 -3.687", "O 1.998 1.254 -0.358", "In -0.694 -0.685 2.026", "O -0.848 2.028 -0.990", "O -0.642 -2.737 2.403", "F -0.035 -0.080 3.923", "O -0.261 -0.784 -2.089", "O -1.617 -1.253 0.030", "O -2.929 -0.685 2.778", "O -1.064 1.294 1.401", "H 3.034 -0.774 -2.565", "H 1.635 -1.497 0.753", "H 0.286 3.004 -3.531", "H 3.272 0.464 -3.457", "H -1.712 1.889 -1.408", "H -0.304 -2.885 3.299", "H -0.582 1.918 1.964", "H -0.944 1.714 0.007", "H 0.301 -1.530 -2.348", "H -1.855 -2.193 0.010", "H -1.048 -1.087 -0.810", "H -3.215 0.183 3.106", "H -3.074 -1.299 3.517", "H 1.667 0.093 0.590", "H 2.937 1.212 -0.591"]}, "run_times": ["search by a learned potential (OrbMol-v2) plus a model of solvation (28 atoms): 808 s on 32 vCPUs (AMD EPYC).", "convergence of saddles, with the descents to their ends, by B3LYP-D4 in C-PCM water, in PySCF, 3 runs (28 atoms): 782 to 970 s each on 16 vCPUs (AMD EPYC, Intel Xeon).", "relaxation of the lowest candidates by B3LYP-D4 in C-PCM water, in PySCF, 4 runs (28 atoms): 330 to 589 s each on 16 vCPUs (AMD EPYC, Intel Xeon).", "search by a learned potential (OrbMol-v2) plus a model of solvation, 7 runs (12 to 28 atoms): 52 to 696 s each on 16 vCPUs (AMD EPYC, Intel Xeon).", "vibrations by B3LYP-D4 in C-PCM water, in PySCF, 3 runs (28 atoms): 936 to 1,049 s each on 32 vCPUs (AMD EPYC).", "def2-TZVPD single points in PySCF, in four functionals in SMD water, and in ωB97M-V also in C-PCM and a vacuum, 7 runs (28 atoms): 824 to 1,221 s each on 8 vCPUs (AMD EPYC, Intel Xeon).", "relaxation of the lowest candidates by B3LYP-D4 in C-PCM water, in PySCF, 2 runs (16 atoms): 191 to 359 s each on 8 vCPUs (AMD EPYC).", "vibrations by B3LYP-D4 in C-PCM water, in PySCF, 2 runs (16 atoms): 294 to 314 s each on 16 vCPUs (AMD EPYC).", "def2-TZVPD single points in PySCF, in four functionals in SMD water, and in ωB97M-V also in C-PCM and a vacuum, 6 runs (3 to 16 atoms): 18 to 445 s each on 4 vCPUs (AMD EPYC).", "relaxation of the lowest candidates by B3LYP-D4 in C-PCM water, in PySCF, 5 runs (3 to 12 atoms): 17 to 154 s each on 4 vCPUs (AMD EPYC, Intel Xeon).", "vibrations by B3LYP-D4 in C-PCM water, in PySCF, 4 runs (3 to 12 atoms): 7 to 235 s each on 4 vCPUs (AMD EPYC, Intel Xeon).", "search by a learned potential (OrbMol-v2) plus a model of solvation, 3 runs (3 to 10 atoms): 10 to 211 s each on 4 vCPUs (AMD EPYC)."]}